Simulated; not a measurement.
{"material": "amorphous SiO₂/largely crystalline HfO₂ with an oxide layer of 50% Ge and 50% Lu", "family": "dipole layers between amorphous silica and largely crystalline hafnia", "design": {"dopant": "Ge", "codopant": "Lu", "share": 50}, "added_cations_1e14_per_cm2": {"Ge": 3.63, "Lu": 3.63}, "method": "Learned potentials made this structure. NEP89 quenched the two films, and PET-MAD relaxed them, and then, with every mass set to 25 u, melted the middle of the stack at 5000 K, held it at 3200 K for 4.5 ps, cooled it to 1400 K in 9 ps and then to 100 K, and relaxed it. r²SCAN at 500 eV (PAW, Γ point, dipole correction) then relaxed it for up to 12 steps, towards 0.12 eV/Å. Atoms tagged 0 stayed where the potentials put them, and those tagged 2 moved as one body. The undoped stacks' and crystalline oxides' values were calculated beforehand in the DFT code, with the same PAW files. A threshold shift is the vacuum step of a blank, which is the same stack with a layer of HfO₂, less this stack's.", "check_against_measurements": "This method missed its check: for six elements, differences between mean shifts were 0.32 V off, where 0.25 was allowed and predicting no change gives 0.44. That supports a large change's direction, and not its size. The other quantities are unchecked. No measured shift was compared for Ge. No measured shift was compared for Lu.", "limits": "There is no silicon channel, gate metal or fixed charge, and the layer was put at the interface by hand. The potentials have no explicit long-range electrostatics. PET-MAD's energies favour large dipoles more than r²SCAN's do, so it probably exaggerates differences between layers. The slab's free faces can set its gap. The melt's height is fixed by an assumed volume for each oxide, which the added thickness mostly repeats.", "note": "This is one small glass. Its step scatters from glass to glass by 0.6 to 1.2 V, depending on the layer, so only the mean of many is a prediction. A state's shares are as the DFT code divides it among the atoms, and another division would give other shares.", "zero_of_the_shifts": "The blank only adds HfO₂ to HfO₂, which should shift nothing, yet its vacuum step lies 0.26 ± 0.05 V from that of the stack with no layer, for an unknown cause. So the zero of these shifts is unsure by about that much, and those from the blank were mostly more negative than the measured ones. This layer's mean shift is negative from the blank and positive from the stack with no layer, so the calculation doesn't show which way it moves a threshold.", "threshold_shift_of_all_cells_V": {"mean": -0.124, "standard_error": 0.075, "cells": 124, "mean_from_the_stack_with_no_layer": 0.142}, "r2SCAN": {"vacuum_step_hafnia_less_silica_eV": -0.618, "slab_gap_eV": 3.723, "highest_filled_state_shares": {"O": 0.94, "Si": 0.0, "Hf": 0.06, "Lu": 0.0, "Ge": 0.0}, "lowest_empty_state_shares": {"O": 0.54, "Si": 0.03, "Hf": 0.25, "Lu": 0.06, "Ge": 0.11}, "threshold_shift_V": -1.057, "largest_force_left_eV_per_angstrom": 0.097, "dopants": {"Ge": {"effective_coordination_number": 4.31, "oxygen_bond_angstrom": 1.788, "share_of_its_oxygens_on_Si": 0.33, "share_of_its_oxygens_on_Hf": 0.67}, "Lu": {"effective_coordination_number": 5.69, "oxygen_bond_angstrom": 2.214, "share_of_its_oxygens_on_Si": 0.19, "share_of_its_oxygens_on_Hf": 0.81}}, "Si_O_Si_bridges": 43, "oxygens_on_one_Si": 10, "O_O_bonds": 0}, "structure_from_the_learned_potentials": {"cell_angstrom": [10.5, 10.5, 29.0], "elements": "O O O Si O O O Si Si Si O O O O Si O O O O O O O O O O Si Si O O O Si Si O Si O O Si O O O Si Si Si O Si O O Si O O O O O O O O Si O Si O O Si Si O Si O Si Si O Si O O O Hf O O Hf O O Hf O O O Hf O O Hf Hf Hf O O Hf Hf O O O Hf Hf O O O O O O O Hf O Hf Hf Hf O O O O O O O Hf O O Hf O O Hf O Hf O O O Hf Hf O Hf O O O O O O O O Hf Hf O Lu O O Ge Ge Ge O O O O O Lu Lu O Lu Ge O O O O O O", "tags": "1001110110101101100000101001101011100010000010100111001000101100001101112212211111121222211122112122221221111212122211112211211111112121122221211111111111111111111111", "positions_angstrom": [[8.631, 2.749, 12.083], [8.244, 7.063, 5.086], [1.873, 1.411, 6.905], [4.648, 4.086, 11.979], [4.34, 5.713, 12.008], [2.546, 6.133, 10.004], [1.326, 9.439, 7.174], [8.288, 6.275, 11.076], [0.226, 3.071, 9.237], [7.905, 9.722, 8.381], [0.507, 3.824, 12.507], [9.821, 8.393, 6.364], [6.385, 9.726, 12.365], [8.836, 10.23, 11.844], [4.308, 3.884, 6.294], [3.738, 3.5, 13.183], [7.202, 1.355, 13.788], [9.495, 9.501, 8.711], [7.973, 9.884, 5.17], [5.726, 4.216, 5.571], [7.394, 2.097, 5.438], [3.8, 10.243, 7.399], [3.311, 2.957, 15.639], [7.485, 3.846, 7.487], [7.966, 7.845, 11.19], [7.238, 3.66, 5.874], [0.405, 1.994, 6.654], [1.835, 3.464, 9.198], [7.686, 5.75, 9.625], [1.698, 5.361, 7.641], [6.193, 0.048, 13.766], [2.68, 9.256, 8.022], [4.223, 3.669, 10.502], [2.426, 9.505, 11.214], [0.106, 2.134, 10.549], [7.784, 0.582, 7.5], [1.443, 4.853, 6.11], [3.001, 4.612, 5.6], [8.038, 3.66, 14.456], [8.394, 4.509, 5.096], [8.338, 4.94, 8.345], [3.43, 1.327, 7.295], [1.965, 6.646, 8.58], [0.536, 7.417, 8.637], [7.561, 9.396, 11.297], [4.382, 4.26, 7.898], [9.614, 4.246, 9.19], [0.031, 8.687, 7.767], [7.431, 8.528, 7.343], [2.454, 9.646, 9.589], [10.269, 9.29, 14.27], [2.819, 0.302, 12.027], [0.649, 3.451, 6.017], [0.347, 5.81, 5.307], [7.129, 9.845, 9.791], [4.195, 2.248, 6.207], [9.213, 5.822, 5.622], [9.158, 5.789, 7.249], [7.414, 2.81, 13.128], [9.852, 1.128, 5.774], [3.277, 8.136, 11.593], [10.223, 2.482, 12.056], [8.248, 0.815, 5.946], [3.086, 7.684, 7.961], [8.273, 8.459, 5.927], [10.147, 2.132, 8.05], [2.997, 6.549, 11.526], [3.497, 3.44, 9.093], [3.798, 1.894, 8.767], [0.279, 5.446, 12.506], [0.864, 9.121, 11.626], [4.749, 0.567, 14.078], [9.06, 1.093, 21.638], [5.137, 9.929, 22.339], [6.171, 2.279, 16.82], [3.863, 2.787, 23.537], [5.336, 6.25, 22.027], [1.596, 8.517, 19.264], [3.836, 0.944, 17.97], [4.371, 4.557, 19.241], [1.95, 6.273, 20.691], [9.82, 9.987, 19.573], [1.794, 0.887, 15.495], [2.756, 7.812, 23.283], [0.316, 6.341, 17.545], [0.968, 4.463, 21.844], [5.23, 2.717, 21.996], [7.69, 1.05, 23.175], [0.299, 6.459, 21.826], [1.658, 8.67, 16.437], [7.936, 1.837, 18.615], [9.894, 1.344, 18.821], [2.516, 4.466, 23.146], [3.317, 9.767, 23.732], [8.743, 3.958, 21.291], [6.034, 9.345, 20.514], [10.398, 2.661, 22.103], [2.735, 9.722, 17.843], [5.936, 8.198, 22.828], [6.785, 6.037, 23.524], [3.722, 4.37, 21.501], [6.251, 4.435, 21.62], [4.056, 9.248, 16.25], [8.65, 9.571, 23.137], [1.062, 8.407, 22.374], [8.026, 5.178, 19.824], [0.18, 2.725, 19.941], [0.246, 10.235, 16.02], [5.866, 1.351, 18.537], [7.911, 7.671, 22.698], [6.354, 4.883, 18.85], [9.059, 2.72, 23.656], [2.78, 6.033, 18.472], [1.385, 2.796, 23.709], [1.487, 6.221, 23.588], [1.04, 0.804, 22.168], [8.007, 7.092, 18.593], [9.966, 7.839, 18.811], [6.727, 9.575, 14.999], [4.783, 6.482, 19.955], [10.148, 9.9, 21.575], [3.79, 7.84, 21.625], [0.616, 3.364, 17.358], [2.292, 2.253, 17.146], [6.074, 0.107, 23.914], [4.214, 4.594, 15.009], [7.156, 6.775, 20.931], [5.176, 2.717, 19.79], [5.788, 7.544, 17.016], [6.173, 7.988, 19.245], [8.081, 2.674, 16.652], [1.146, 0.564, 17.933], [7.822, 4.363, 23.022], [2.936, 6.019, 15.065], [6.353, 0.988, 21.61], [9.436, 7.972, 21.072], [6.154, 5.319, 14.76], [6.584, 2.802, 23.505], [9.215, 6.096, 23.034], [3.74, 0.99, 21.661], [3.941, 6.078, 23.546], [1.032, 4.765, 18.755], [2.616, 1.186, 23.307], [4.031, 8.465, 18.802], [10.419, 7.145, 15.641], [6.378, 9.874, 17.934], [0.246, 1.251, 13.016], [5.784, 9.224, 16.41], [10.341, 10.03, 12.669], [7.926, 5.517, 14.131], [4.657, 5.053, 16.981], [9.459, 1.202, 16.628], [9.678, 8.738, 17.024], [1.731, 6.138, 12.464], [10.02, 5.81, 19.833], [6.82, 5.711, 16.887], [2.974, 1.481, 13.764], [8.433, 4.333, 17.581], [3.547, 7.031, 16.741], [2.984, 7.4, 19.881], [2.735, 3.507, 18.707], [9.875, 5.969, 11.255], [9.968, 5.808, 13.869], [8.306, 6.552, 15.495], [7.582, 5.649, 12.415], [6.127, 3.463, 12.378]]}, "structure_after_r2SCAN": {"cell_angstrom": [10.5, 10.5, 29.0], "elements": "O O O Si O O O Si Si Si O O O O Si O O O O O O O O O O Si Si O O O Si Si O Si O O Si O O O Si Si Si O Si O O Si O O O O O O O O Si O Si O O Si Si O Si O Si Si O Si O O O Hf O O Hf O O Hf O O O Hf O O Hf Hf Hf O O Hf Hf O O O Hf Hf O O O O O O O Hf O Hf Hf Hf O O O O O O O Hf O O Hf O O Hf O Hf O O O Hf Hf O Hf O O O O O O O O Hf Hf O Lu O O Ge Ge Ge O O O O O Lu Lu O Lu Ge O O O O O O", "tags": "1001110110101101100000101001101011100010000010100111001000101100001101112212211111121222211122112122221221111212122211112211211111112121122221211111111111111111111111", "positions_angstrom": [[8.406, 2.836, 11.999], [8.244, 7.063, 5.086], [1.873, 1.411, 6.905], [4.4, 4.107, 11.989], [4.107, 5.736, 12.101], [2.54, 6.142, 9.988], [1.326, 9.439, 7.174], [8.054, 6.342, 11.027], [0.194, 3.084, 9.24], [7.905, 9.722, 8.381], [0.226, 3.92, 12.603], [9.821, 8.393, 6.364], [6.138, 9.854, 12.235], [8.609, 10.366, 11.639], [4.308, 3.884, 6.294], [3.418, 3.494, 13.109], [7.015, 1.409, 13.694], [9.495, 9.501, 8.711], [7.973, 9.884, 5.17], [5.726, 4.216, 5.571], [7.394, 2.097, 5.438], [3.8, 10.243, 7.399], [2.407, 3.255, 15.435], [7.485, 3.846, 7.487], [7.748, 7.916, 11.182], [7.238, 3.66, 5.874], [0.405, 1.994, 6.654], [1.798, 3.444, 9.158], [7.596, 5.788, 9.543], [1.698, 5.361, 7.641], [5.902, 0.192, 13.622], [2.68, 9.256, 8.022], [4.1, 3.762, 10.472], [2.22, 9.536, 11.208], [0.035, 2.222, 10.595], [7.784, 0.582, 7.5], [1.443, 4.853, 6.11], [3.001, 4.612, 5.6], [7.628, 3.817, 14.331], [8.394, 4.509, 5.096], [8.338, 4.94, 8.345], [3.43, 1.327, 7.295], [1.965, 6.646, 8.58], [0.536, 7.417, 8.637], [7.336, 9.471, 11.214], [4.382, 4.26, 7.898], [9.593, 4.264, 9.194], [0.031, 8.687, 7.767], [7.431, 8.528, 7.343], [2.382, 9.657, 9.584], [9.724, 9.442, 14.104], [2.525, 0.345, 12.04], [0.649, 3.451, 6.017], [0.347, 5.81, 5.307], [6.973, 9.845, 9.681], [4.195, 2.248, 6.207], [9.213, 5.822, 5.622], [9.158, 5.789, 7.249], [7.175, 2.865, 13.026], [9.852, 1.128, 5.774], [3.061, 8.18, 11.637], [10.005, 2.596, 12.054], [8.248, 0.815, 5.946], [3.086, 7.684, 7.961], [8.273, 8.459, 5.927], [10.147, 2.132, 8.05], [2.812, 6.589, 11.537], [3.456, 3.443, 9.06], [3.798, 1.894, 8.767], [0.019, 5.553, 12.547], [0.63, 9.175, 11.554], [4.505, 0.839, 13.917], [8.191, 1.523, 21.418], [4.267, 10.359, 22.119], [5.379, 2.595, 16.624], [2.993, 3.217, 23.317], [4.466, 6.68, 21.806], [0.794, 8.926, 18.995], [3.082, 1.312, 17.804], [3.587, 4.976, 18.993], [1.059, 6.691, 20.399], [9.018, 10.41, 19.354], [1.284, 0.935, 15.538], [1.887, 8.242, 23.063], [-0.494, 6.66, 17.409], [0.099, 4.893, 21.624], [4.36, 3.147, 21.776], [6.821, 1.48, 22.955], [-0.571, 6.889, 21.606], [0.983, 8.82, 16.211], [7.168, 2.134, 18.386], [9.153, 1.768, 18.593], [1.647, 4.896, 22.926], [2.448, 10.197, 23.512], [7.877, 4.374, 21.083], [5.122, 9.794, 20.249], [9.528, 3.091, 21.883], [1.972, 10.105, 17.484], [5.066, 8.628, 22.608], [5.915, 6.467, 23.304], [2.853, 4.8, 21.281], [5.381, 4.865, 21.4], [3.37, 9.638, 15.901], [7.781, 10.001, 22.917], [0.192, 8.837, 22.154], [7.19, 5.637, 19.658], [-0.639, 3.156, 19.764], [-0.532, 10.563, 15.818], [5.076, 1.694, 18.378], [7.042, 8.101, 22.478], [5.564, 5.351, 18.656], [8.189, 3.15, 23.436], [1.999, 6.4, 18.215], [0.516, 3.226, 23.489], [0.617, 6.651, 23.368], [0.171, 1.234, 21.948], [7.207, 7.516, 18.36], [9.184, 8.24, 18.613], [6.24, 9.681, 14.873], [3.934, 6.901, 19.739], [9.278, 10.33, 21.355], [2.92, 8.27, 21.405], [-0.222, 3.626, 17.277], [1.509, 2.598, 17.049], [5.204, 0.537, 23.694], [3.548, 4.774, 14.888], [6.29, 7.229, 20.71], [4.394, 3.141, 19.548], [4.997, 7.874, 16.768], [5.328, 8.408, 19.013], [7.296, 2.988, 16.472], [0.358, 0.9, 17.76], [6.953, 4.793, 22.802], [2.411, 6.29, 14.768], [5.484, 1.418, 21.39], [8.578, 8.399, 20.84], [5.573, 5.345, 14.637], [5.714, 3.232, 23.285], [8.345, 6.526, 22.814], [2.87, 1.42, 21.441], [3.072, 6.508, 23.326], [0.21, 5.136, 18.632], [1.746, 1.616, 23.087], [3.225, 8.834, 18.48], [9.789, 7.434, 15.454], [5.604, 10.221, 17.7], [-0.039, 1.325, 13.01], [5.081, 9.553, 16.162], [10.069, 10.123, 12.524], [7.243, 5.608, 14.005], [3.926, 5.336, 16.8], [8.722, 1.54, 16.363], [8.986, 9.12, 16.812], [1.476, 6.172, 12.315], [9.166, 6.21, 19.658], [6.118, 6.09, 16.699], [2.587, 1.526, 13.804], [7.628, 4.66, 17.373], [2.788, 7.388, 16.453], [2.142, 7.799, 19.593], [1.944, 3.892, 18.526], [9.607, 6.0, 11.267], [9.755, 6.013, 13.866], [7.666, 6.779, 15.2], [7.203, 5.699, 12.271], [5.865, 3.462, 12.32]]}, "run_times": ["melt and quench of 2 cells with the learned potential PET-MAD, 64 runs (166 atoms): 2,081 to 5,269 s each on 4 vCPUs (AMD EPYC, Intel Xeon).", "r²SCAN relaxation, 128 runs (166 atoms): 111 to 739 s each on 16 vCPUs (AMD EPYC, Intel Xeon).", "HSE06 single point, 4 runs (166 atoms): 415 to 2,049 s each on 16 vCPUs (AMD EPYC, Intel Xeon)."]}